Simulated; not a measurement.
{"formula": "Fe3RhO", "space_group": "Pm-3m", "property": "relaxed structure and formation energy", "method": {"name": "r²SCAN", "program": "dft", "known_error": "On magnetic metals in our tests, it missed measured formation enthalpies by 0.08 eV per atom and volumes by 2% on average. Its competing phases and elements may have used any of our builds. Put on one zero, their energies agreed within 0.13 meV per atom in nine of ten, but about one magnetic run in fifty ended in another state."}, "notes": ["A learned potential took the relaxation's first steps, and DFT finished it. No distortion of lower symmetry was looked for, except any that an order of spins or orbitals brings, so the crystal may be unstable against one.", "The hull is built from a list of measured and predicted phases of these elements, in the same method. Most of those were relaxed by a learned potential and then loosely by DFT, which in a few left the potential's cell as it was.", "In our tests the cohesive energies of 22 transition metals missed by 0.4 eV per atom on average, and a compound carries its elements' errors in proportion.", "The states at the Fermi level are averaged over about 0.1 eV.", "The formation energy is relative to ferromagnetic bcc Fe, fcc Rh and O₂ molecules.", "Our list of phases has no other structure of this formula, so none was compared.", "The calculation leaves out spin–orbit coupling, which is strong on Rh, and can change or remove the moments, and with them the order and any gap.", "r²SCAN can give a metal moments that are too large, or that the real one lacks, and can choose the wrong order."], "structure": {"cell": {"a": 3.88}, "sites": [["Fe", "3c", 0, 0.5, 0.5], ["Rh", "1a", 0, 0, 0], ["O", "1b", 0.5, 0.5, 0.5]], "relaxed_in": "r²SCAN", "before_relaxation": {"source": "a calculated one from the Alexandria database", "space_group": "Pm-3m", "cell": {"a": 4.138}, "sites": [["Fe", "3c", 0, 0.5, 0.5], ["Rh", "1a", 0, 0, 0], ["O", "1b", 0.5, 0.5, 0.5]]}}, "values": {"formation_energy_eV_per_atom": -0.303, "energy_above_hull_meV_per_atom": 392, "cohesive_energy_eV_per_atom": 4.76, "band_gap_eV": 0.0, "states_at_fermi_level_per_eV_per_atom": 0.82, "unenhanced_sommerfeld_coefficient_mJ_per_K2_per_mol_of_atoms": 1.93, "density_g_per_cm3": 8.14, "volume_Å3_per_atom": 11.68, "magnetic_order": "ferromagnetic", "kind_of_order_is_decided_in_this_method": true, "net_moment_μB_per_formula_unit": 9.61, "dimensions_of_bonding": 3, "is_polar": false, "nearest_neighbours_Å": {"Fe–O": 1.94, "Fe–Rh": 2.74}, "neighbours": {"Fe": "2 O at 1.94 Å (180° apart), 8 Fe at 2.74 Å and 4 Rh at 2.74 Å", "Rh": "12 Fe at 2.74 Å [cuboctahedron]", "O": "6 Fe at 1.94 Å [OFe₆ octahedron]"}, "shortest_distances_of_other_pairs_Å": {"Rh–Rh": 3.88}, "lowest_mixture_of_other_formulas": [{"formula": "Fe3O4", "space_group": "Fd-3m", "share_of_atoms": 0.35, "formation_energy_eV_per_atom": -1.639, "structure_is_from": "the Materials Project"}, {"formula": "Fe3Rh", "space_group": "P4/mmm", "share_of_atoms": 0.35, "formation_energy_eV_per_atom": -0.165, "structure_is_from": "Alexandria"}, {"formula": "Fe5Rh3", "space_group": "Cmmm", "share_of_atoms": 0.3, "formation_energy_eV_per_atom": -0.212, "structure_is_from": "Alexandria"}], "energy_above_that_mixture_meV_per_atom": 392}, "run_times": {"relaxation_and_ground_state": ["The learned potential PET-OMat, first guess at the structure, which DFT may not use (5 atoms): 6 s on 4 vCPUs (AMD EPYC).", "r²SCAN single point, 12 runs: from 5 s (5 atoms, 128 k-points, spin-polarised) to 31 s (10 atoms, 726 k-points, spin-polarised) on 4 vCPUs (AMD EPYC), summing to 2.5 min.", "r²SCAN single point (20 atoms, 256 k-points, spin-polarised, light settings): 10 s on 16 vCPUs (AMD EPYC).", "r²SCAN relaxation (5 atoms, 9×9×9 k-mesh, spin-polarised, 5 steps): 13 s on 4 vCPUs (AMD EPYC).", "r²SCAN relaxation (10 atoms, 384 k-points, spin-polarised, 8 steps): 16 s on 16 vCPUs (AMD EPYC).", "r²SCAN single point (5 atoms, 9×9×9 k-mesh, spin-polarised, light settings): 18 s on 4 vCPUs (AMD EPYC).", "r²SCAN single point with band energies (5 atoms, 1,458 k-points, bands at 140 k-points, spin-polarised): 17 s on 4 vCPUs (AMD EPYC).", "Together these used 21 vCPU-minutes."]}}